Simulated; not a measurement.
{"formula": "LiAg2F4", "space_group": "Fddd", "property": "electric field gradients and quadrupole couplings", "method": {"name": "r²SCAN", "program": "dft", "known_error": "In our tests on 74 crystals, none a known magnet or with a U, 83 quadrupole couplings lay typically 10% from the measured ones, but small ones can be far off, and in four salts with nearly degenerate d orbitals Fe's Mössbauer splittings were mostly 1.6 to 3 times too large."}, "notes": ["The gradients are for atoms at rest. Vzz is the tensor's principal value of largest size. A coupling is the size of eQVzz/h, for the isotope's tabulated quadrupole moment Q (Stone, IAEA, INDC(NDS)-0833, 2021).", "The gradients are those of the magnetic state, whose order, uneven filling of the orbitals or slight distortion can give a site a gradient or an asymmetry that the structure's symmetry forbids. Where it makes a site's atoms differ, the largest is given. An NQR line leaves out the hyperfine field of that order, which would split it.", "The remaining notes are on the crystal's structure and ground state.", "Without a U, r²SCAN can turn an insulating oxide or halide with moments into a metal.", "r²SCAN can give a metal moments that are too large, or that the real one lacks, and can choose the wrong order."], "caution": "Some of these results are doubtful; see the notes after them.", "values": {"sites": {"Li": {"Vzz_1e21_V_per_m2": 0.05, "asymmetry": 0.55, "Vzz_axis": "along c", "isotope": "7Li", "quadrupole_coupling_size_MHz": 0.052, "highest_NQR_line_MHz": 0.027}, "Ag": {"Vzz_1e21_V_per_m2": 5.0, "asymmetry": 0.33}, "F": {"Vzz_1e21_V_per_m2": 8.18, "asymmetry": 0.49}}}, "structure": {"origin_choice": 2, "cell": {"a": 6.186, "b": 9.836, "c": 12.27}, "sites": [["Li", "8a", 0.125, 0.125, 0.125], ["Ag", "16f", 0.125, 0.4684, 0.125], ["F", "32h", 0.0476, 0.2597, 0.4528]], "relaxed_in": "r²SCAN", "starting_structure": "a calculated one from the Materials Project"}, "ground_state": {"method": "r²SCAN", "program": "dft", "energy_above_hull_meV_per_atom": 42, "magnetic_order": "ferromagnetic", "kind_of_order_is_decided_in_this_method": false}, "notes_on_the_results": {"notes": ["At Ag and F, a coarser mesh of k-points may change the gradient by up to a quarter, or by 0.04 × 10²¹ V/m² where it is small.", "The remaining notes are on the crystal's structure and ground state.", "The magnetic order is undecided, since the lowest states are too close to rank with confidence.", "The gap depends on the order: in r²SCAN and on the same k-points, another state, with opposed spins and no net moment, has a gap of 0.32 eV."]}, "run_times": {"this_property": ["r²SCAN single point with electric field gradients, 2 runs (14 atoms, spin-polarised): 31 s (525 k-points) and 58 s (1,024 k-points) on 16 vCPUs (Intel Xeon)."]}}